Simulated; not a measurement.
{"formula": "Na2Ni3Se4", "space_group": "Fmmm", "property": "orbital make-up of the electronic states", "method": {"name": "r²SCAN, with Löwdin's projections of the states", "program": "our DFT code", "known_error": "In our tests on 61 crystals, our DFT code and VASP agreed within 0.05 eV on a centre and 1 point on a share nine times in ten, but another choice of orbitals often changes a share by 10 to 60% of itself, and typically moves a centre by 0.1 eV, or by 0.3 for an early metal's d and 0.7 for a metal's p."}, "notes": ["Our DFT code projects the states on free atoms' orbitals, made orthogonal by Löwdin's method, and our own script averages over energy, so counts and shares are approximate.", "A shell's centre is the mean energy of the middle 80% of its filled states, over all its element's atoms, and its marks are the means around their 10% and 90% points. Its count includes its share of the bonds, so a formally empty shell has one too.", "Energies are from the valence-band top, and states are counted down to −12 eV, or −17 for Se 4p. A shell may have gaps between its marks, so its centre is a mean and needn't be a level. Weight in a distant band can pull a mark far out, and the centre too.", "The shares of the highest filled and the lowest empty state are means over any states that are degenerate with them. Those within 0.3 eV can differ, since a flatter band nearby can outweigh that state.", "The rest of the states lies in shells that aren't named, such as most elements' outer s, or in no orbital, as between the atoms. Most metals' empty p shells aren't projected on, so their neighbours' counts and shares take in part of that weight.", "These states are calculated without spin–orbit coupling, which would split Se 4p."], "caution": "The crystal's structure or ground state is in some doubt; see the notes after the results.", "values": {"filled_shells": {"Ni 3d": {"electrons_per_atom": 8.8, "centre_eV": -1.81, "lower_mark_eV": -4.0, "upper_mark_eV": -0.7}, "Se 4p": {"electrons_per_atom": 4.7, "centre_eV": -3.77, "lower_mark_eV": -5.8, "upper_mark_eV": -1.2}}, "shares_within_0.3_eV_of_the_valence_band_top_percent": {"Ni 3d": 63, "Se 4p": 35, "the rest": 2}, "shares_within_0.3_eV_of_the_conduction_band_bottom_percent": {"Ni 3d": 49, "Se 4p": 36, "the rest": 15}, "shares_of_the_highest_filled_state_percent": {"Se 4p": 58, "Ni 3d": 41, "the rest": 1}, "shares_of_the_lowest_empty_state_percent": {"Ni 3d": 53, "Se 4p": 28, "the rest": 19}}, "structure": {"cell": {"a": 5.538, "b": 10.924, "c": 12.112}, "sites": [["Na", "8i", 0, 0, 0.3559], ["Ni", "4a", 0, 0, 0], ["Ni", "8e", 0.25, 0.25, 0], ["Se", "16m", 0, 0.1555, 0.1284]], "relaxed_in": "r²SCAN", "starting_structure": "a calculated one, made by putting other elements into a structure from the Materials Project or the Crystallography Open Database and relaxing it with the learned potential PET-OMat"}, "ground_state": {"method": "r²SCAN", "program": "our DFT code", "energy_above_hull_meV_per_atom": 34, "magnetic_order": "none"}, "notes_on_the_results": {"notes": ["The remaining notes are on the crystal's structure and ground state.", "In r²SCAN, a gap as narrow as this crystal's is often half the real one, or less."]}, "run_times": {"this_property": ["Our DFT code, r²SCAN single point with density of states (9 atoms, 7×7×7 k-mesh, 12×12×12 k-mesh for the density of states): 24 s on 16 vCPUs (Intel Xeon)."]}}